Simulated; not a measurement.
{"formula": "Ni12P5", "space_group": "I4/m", "property": "plasma frequency and Fermi velocity", "method": {"name": "r²SCAN", "program": "The DFT code and BoltzTraP2 26.3.1", "known_error": "In our tests on 28 metals, its plasma frequencies missed the measured ones by 13% in the median and were mostly too high, most of all in the magnets Fe and FeSn, at 1.7 and 2.6 times the measured."}, "notes": ["BoltzTraP2 interpolated the bands from 1155 irreducible k-points. The sums over the Fermi surface are at 300 K, without spin–orbit coupling. The plasma frequency is Drude's, unscreened. All electrons are taken to have one mean free path λ, which isn't calculated. Correlations that make electrons heavier are left out."], "structure": {"cell": {"a": 8.54, "c": 5.023}, "sites": [["Ni", "8h", 0.0607, 0.3651, 0], ["Ni", "16i", 0.117, 0.8188, 0.2484], ["P", "2a", 0, 0, 0], ["P", "8h", 0.1949, 0.5866, 0]], "relaxed_in": "r²SCAN", "starting_structure": "a measured one from the Crystallography Open Database"}, "values": {"plasma_frequency_eV": 3.09, "rms_fermi_velocity_1e5_m_per_s": 2.66, "resistivity_times_mean_free_path_1e-16_ohm_m2": 15.4, "lowest_plasma_frequency_eV": 2.86, "highest_plasma_frequency_eV": 3.49, "resistivity_times_mean_free_path_along_best_axis_1e-16_ohm_m2": 11.3, "resistivity_times_mean_free_path_along_worst_axis_1e-16_ohm_m2": 18.9}, "ground_state": {"method": "r²SCAN", "program": "dft", "energy_above_hull_meV_per_atom": 0, "magnetic_order": "none"}, "notes_on_the_results": {"notes": ["The plasma frequency is 2.86 eV in the ab plane and 3.49 along c, with a root mean square of 3.09. On their own k-mesh, these sums have 0.55 states per eV and atom at the Fermi level.", "The resistivity times λ is 18.9 × 10⁻¹⁶ Ω m² in the ab plane and 11.3 along c, with a harmonic mean of 15.4."]}, "run_times": {"this_property": ["r²SCAN single point with band energies, 8 runs (17 atoms, 256 k-points): from 13 s (bands at 60 k-points) to 37 s (bands at 414 k-points) on 16 vCPUs (AMD EPYC), summing to 3.5 min.", "BoltzTraP2, band interpolation and Boltzmann transport, 4 runs (17 atoms, 9 bands): from 4 s (60 irreducible k-points) to 11 s (1,155 irreducible k-points) on 4 vCPUs (AMD EPYC), summing to 24 s.", "Together these used 57 vCPU-minutes."]}}